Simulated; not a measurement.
{"formula": "LiTa3O8", "space_group": "C2/c", "property": "lattice thermal conductivity", "of": {"temperature_K": 600}, "method": {"name": "the phonons' Boltzmann equation with three-phonon, four-phonon and isotope scattering, and wave-like tunnelling between branches, on forces from r²SCAN", "program": "The DFT code, phono3py 4.13 and FourPhonon 1.3, with our own scripts for the force constants", "known_error": "In our tests near 300 K, some in PBEsol, crystals that were too anharmonic for this method or had imaginary modes came out at 0.3 to 4 times the measured value."}, "notes": ["The crystal is taken as perfectly ordered, and any mixing of its elements on one kind of site, as in a solid solution, would usually lower the conductivity, and greatly if their masses differ widely.", "Wavevectors q are in the reciprocal axes of the conventional cell.", "The values leave out spin–orbit coupling.", "The remaining notes are on the crystal's structure and ground state.", "In a wide-gap oxide of Ti, V, Nb, Ta, Mo or W, the gap in r²SCAN is typically 0 to 15% below the measured edge of absorption, by our tests."], "caution": "Some of these results are doubtful; see the notes after them.", "values": {"conductivity_W_per_m_K": null}, "structure": {"cell": {"a": 9.429, "b": 11.564, "c": 5.044, "beta": 90.94}, "sites": [["Li", "4e", 0, 0.1572, 0.25], ["Ta", "4e", 0, 0.6692, 0.25], ["Ta", "8f", 0.2406, 0.0868, 0.7463], ["O", "8f", 0.1167, 0.197, 0.6048], ["O", "8f", 0.1165, 0.3219, 0.0754], ["O", "8f", 0.1325, 0.4366, 0.5818], ["O", "8f", 0.1461, 0.0491, 0.064]], "relaxed_in": "r²SCAN", "starting_structure": "a calculated one from the Materials Project"}, "ground_state": {"method": "r²SCAN", "program": "dft", "energy_above_hull_meV_per_atom": 0, "magnetic_order": "none"}, "notes_on_the_results": {"notes": ["The conductivity isn't settled, since at 600 K the calculated widths of its phonons are on average 8.6% of their frequencies, and we trust this perturbation theory only up to 8%. Without four-phonon scattering, whose calculated rates are unsure once they are so high, the mean width would be 4.9%. The fitted force constants give no imaginary phonon.", "The solution itself came to 1.98 W/(m K), as a mean over directions. That and the figures below may be far off, and count as no values. In our tests, crystals that were too anharmonic mostly came out at 0.4 to 0.9 times their measured conductivities, but CuI at 4 times. The force constants were fitted to the forces in 70 randomly displaced supercells, with Born charges found by perturbation theory with r²SCAN.", "By direction, the solution came to 1.82 W/(m K) along a, 1.77 along b and 2.35 along c.", "The heat capacity is 3.32 MJ/(m³ K). In displacements as large as classical thermal motion's, the cubic forces are 20% of the harmonic ones. The strongest bonds set that figure, which says little of a loosely held atom. Over all the modes, most of which carry little heat, the phonons' widths are on average 8.6% of their frequencies, and would be 4.9% without four-phonon scattering. Four-phonon collisions make 14% of the scattering of those that carry the heat.", "Half of the heat is carried by phonons below 52 cm⁻¹, and nine tenths below 243, in a spectrum that reaches 914. Half is carried by free paths of over 9.6 nm, in modes that hold 0.59% of the heat capacity. Half is carried by phonons that are faster than 2.3 km/s, and half by those that live longer than 3.9 ps. These medians follow whichever modes still carry the heat, so more scattering can raise them.", "By frequency, in steps of 50 cm⁻¹ from zero, the shares of the heat are 49, 27, 10, 3, 1, 1, 1, 2 and 1%, with 4% above 450. By branch, counted from the lowest at each wavevector, the first 6 carry 29, 20, 17, 4, 4 and 3%, and the other 66 together 23%.", "These are the 8 modes with the largest shares of the heat on this mesh of 270 wavevectors, each with its number of equivalent wavevectors, its frequency, speed and lifetime, and their joint share: branch 1 at q = (1/5, 1/3, 0), ×4, 29 cm⁻¹, 2.3 km/s, 24 ps, 4.0%; branch 1 at q = (0, 0, 1/9), ×2, 22 cm⁻¹, 3.0 km/s, 30 ps, 3.8%; branch 2 at q = (0, 1/3, 0), ×2, 30 cm⁻¹, 2.8 km/s, 18 ps, 2.9%; branch 3 at q = (1/5, 0, 0), ×2, 35 cm⁻¹, 4.7 km/s, 8.0 ps, 2.5%; branch 3 at q = (0, 1/3, 0), ×2, 45 cm⁻¹, 4.5 km/s, 5.5 ps, 2.3%; branch 1 at q = (1/5, 0, −1/9), ×2, 29 cm⁻¹, 2.5 km/s, 26 ps, 2.1%; branch 1 at q = (1/5, 0, 0), ×2, 19 cm⁻¹, 2.8 km/s, 18 ps, 1.9%; branch 1 at q = (0, 1/3, 0), ×2, 26 cm⁻¹, 2.7 km/s, 12 ps, 1.9%. The modes nearest Γ also stand for the longer waves that the mesh misses, so their shares, and those of the lowest frequencies, depend on the mesh.", "It would be 12% higher without four-phonon scattering, the same with one isotope of each element, and the same by relaxation times, which treat every collision as resisting the flow. Tunnelling between modes gives 37% of it, or 0.74 W/(m K), which is left out of the shares of the heat above. Tunnelling isn't calculated again for any figure in grains, with one isotope or without four-phonon scattering. Our own correction for the longest sound waves, which phono3py's mesh samples poorly, gives 10% of the conductivity. In grains of 100 nm, whose walls scatter every phonon, it is 1.78 W/(m K), or 90% as much.", "At 600 K its phonons are strongly damped. Heat then also shifts their frequencies, which is left out, and can change the value by a third or more.", "A separate calculation of its harmonic spectrum, by frozen waves, found no imaginary mode at its own wavevectors.", "The remaining notes are on the crystal's structure and ground state.", "Learned potentials relaxed some other structures of this formula and put them higher, and DFT didn't calculate them, so one may still be lower."]}, "run_times": {"this_property": ["Drawing of randomly displaced supercells: 3 s on 4 vCPUs (Intel Xeon).", "r²SCAN single point, 68 runs: from 8 s (72 atoms, 6 k-points) to 73 s (120 atoms, 2×2×2 k-mesh) on 16 vCPUs, summing to 26 min.", "r²SCAN single point, 6 runs (72 atoms, 4 k-points): 19 to 31 s each on 4 vCPUs, summing to 2.2 min.", "r²SCAN DFPT permittivity and Born charges with their ground state (24 atoms, 36 k-points, 288-point k-mesh for the field's response in a reduced basis): 3.0 min on 16 vCPUs (AMD EPYC).", "phono3py and FourPhonon, phonon Boltzmann transport with three-phonon scattering and randomly sampled four-phonon processes, after a fit of force constants to given forces (24 atoms, 270 three-phonon q-points): 7.2 min on 16 vCPUs (Intel Xeon).", "Together these used 9.8 vCPU-hours."]}}